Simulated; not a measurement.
{"formula": "PtIrS4", "space_group": "C2/m", "property": "optical response and colour of a metal", "method": {"name": "r²SCAN+rVV10", "program": "dft", "known_error": "In our tests on 21 metals, its reflectance near 633 nm missed the measured one by 4 percentage points in the median, but by 19 to 28 in copper, TiN and AuAl₂, and in an earlier test by 38 in VN."}, "notes": ["The spectrum is that of independent particles, without local fields or spin–orbit coupling. The free electrons' damping isn't calculated, but taken as 0.1 eV. The transitions between bands are smeared by 0.1 eV, and their lifetimes, which would smooth peaks and dips, are left out.", "A reflectance is a flat surface's at normal incidence, and the colour is that of its mirror reflection in daylight. They and ε are means over polarisations. The film is free-standing and has that mean ε, and the sunlight is AM1.5G. The sphere is far smaller than the wavelength, and a value for a range is a mean over photon energy. The dip is the lowest clear local minimum from 390 to 750 nm, and its place is only rough.", "Local fields would change ε most for light polarised perpendicular to its layers.", "The lowest plasmon is taken as the first energy at which ε₁ rises through zero with an ε₂ under 2, or under 5 if that zero is sharp. The strongest peak of energy loss can lie far higher. Over 8 eV ε₁ often grazes zero, so the plasmon can be many eV wide, and another zero could have counted. Its energy hasn't been tested against measurement."], "values": {"unscreened_plasma_energy_of_free_electrons_eV": 3.53, "least_unscreened_plasma_energy_over_polarisations_eV": 2.64, "polarisation_of_plasmon_and_onset": "in the direction in which the crystal conducts best", "lowest_plasmon_eV": 22.61, "interband_onset_eV": null, "reflectance_percent": {"450 nm": 42, "550 nm": 39, "633 nm": 34, "650 nm": 34}, "permittivity_at_633_nm": {"ε1": 7.9, "ε2": 9.3}, "dip_in_reflectance": {"wavelength_nm": 700, "reflectance_percent": 33}, "interband_ε2": {"0.5 eV": 12, "0.75 eV": 14, "1 eV": 14, "1.25 eV": 20, "1.5 eV": 13, "2 eV": 9.3, "3 eV": 13, "5 eV": 6.1}, "colour_CIELAB": {"L*": 68, "a*": -2, "b*": -4, "C*": 5}, "sunlight_absorbed_by_an_opaque_piece_percent": 57, "daylight_through_a_10_nm_film_percent": 35, "width_of_hyperbolic_range_eV": 0.0, "absorption_of_a_small_sphere_in_water_um2_per_um3": {"400 to 700 nm": 12, "700 to 1350 nm": 7.8}, "mean_interband_ε2_from_800_to_2500_nm": 15}, "structure": {"cell": {"a": 11.392, "b": 3.543, "c": 6.159, "beta": 122.69}, "sites": [["Pt", "2a", 0, 0, 0], ["Ir", "2d", 0, 0.5, 0.5], ["S", "4i", 0.1254, 0, 0.7889], ["S", "4i", 0.3745, 0, 0.7043]], "relaxed_in": "r²SCAN+rVV10", "starting_structure": "a calculated one from the Alexandria database"}, "ground_state": {"method": "r²SCAN+rVV10", "program": "dft", "energy_above_hull_meV_per_atom": 64, "magnetic_order": "none"}, "notes_on_the_results": {"notes": ["The free electrons' plasma energy is 3.53 eV (4.0 along b, 3.8 at 4° from c and 2.6 nearly perpendicular to the bc plane). The plasmon is given for light polarised in the direction in which the crystal conducts best. That polarisation's ε₁ first rises through zero at 0.86 eV, but with an ε₂ of 17 that is too damped to count as a plasmon. The lowest zero that is sharp, or has little loss, is the plasmon at 22.61 eV.", "Up to 8 eV, the mean ε₂ of the transitions between bands has local peaks of 20 at 1.2 eV and 14 at 2.7 eV. For light polarised in the direction in which the crystal conducts best, the ε₂ of the transitions between bands is already over 1 at 0.3 eV, the lowest energy that is looked at, so no onset is given. A clear window, in which it stays under 1 just above the plasmon, is looked for only where the plasmon lies under 5 eV.", "At 633 nm, by axis, ε is 5.7 + 6.6i nearly perpendicular to the bc plane, 8.1 + 7.8i along b and 9.7 + 14i at 5° from c. Depending on the polarisation, the reflectance runs from 29 to 42%, a contrast of 13 points.", "Between 0.5 and 5 eV, a small sphere of it in water absorbs with its most prominent peak at 1.64 eV, where its cross-section for each volume is 13 μm² per μm³ and ε is 0.12 + 9.6i for the polarisation that absorbs most. By 5 eV that cross-section has risen further, to 62. The sphere's plasmon needs ε₁ near −3.5 and a small ε₂.", "From 3.95 eV to 5.81 eV, ε₁ is negative for one polarisation and positive for another, and that is the widest of several such stretches. But to count as hyperbolic it has to be larger in size than ε₂ in both, and no such range is 0.05 eV wide. Within that stretch it comes nearest at 4.52 eV, where ε is −3.6 + 9.3i along b and 2.7 + 5.6i perpendicular to the bc plane."]}, "run_times": {"this_property": ["r²SCAN+rVV10 single point with independent-particle optics (6 atoms, 540 k-points, 270-point k-mesh for the optics, 72 bands, k·p interpolation between the k-points): 46 s on 4 vCPUs (AMD EPYC)."]}}